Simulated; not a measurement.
{"formula": "Ni2IrSb", "space_group": "P4/mmm", "property": "optical response and colour of a metal", "method": {"name": "r²SCAN", "program": "dft", "known_error": "In our tests on 21 metals, its reflectance near 633 nm missed the measured one by 4 percentage points in the median, but by 19 to 28 in copper, TiN and AuAl₂, and in an earlier test by 38 in VN."}, "notes": ["The spectrum is that of independent particles, without local fields or spin–orbit coupling. The free electrons' damping isn't calculated, but taken as 0.1 eV. The transitions between bands are smeared by 0.1 eV, and their lifetimes, which would smooth peaks and dips, are left out.", "A reflectance is a flat surface's at normal incidence, and the colour is that of its mirror reflection in daylight. They and ε are means over polarisations. The film is free-standing and has that mean ε, and the sunlight is AM1.5G. The sphere is far smaller than the wavelength, and a value for a range is a mean over photon energy.", "The lowest plasmon is taken as the first energy at which ε₁ rises through zero with an ε₂ under 2, or under 5 if that zero is sharp. The strongest peak of energy loss can lie far higher. Over 8 eV ε₁ often grazes zero, so the plasmon can be many eV wide, and another zero could have counted. Its energy hasn't been tested against measurement."], "values": {"unscreened_plasma_energy_of_free_electrons_eV": 3.72, "least_unscreened_plasma_energy_over_polarisations_eV": 2.73, "polarisation_of_plasmon_and_onset": "across c", "lowest_plasmon_eV": 17.92, "interband_onset_eV": null, "reflectance_percent": {"450 nm": 57, "550 nm": 63, "633 nm": 62, "650 nm": 62}, "permittivity_at_633_nm": {"ε1": 1.6, "ε2": 34}, "interband_ε2": {"0.5 eV": 25, "0.75 eV": 30, "1 eV": 40, "1.25 eV": 39, "1.5 eV": 34, "2 eV": 33, "3 eV": 15, "5 eV": 8.3}, "colour_CIELAB": {"L*": 83, "a*": -3, "b*": 4, "C*": 5}, "sunlight_absorbed_by_an_opaque_piece_percent": 40, "daylight_through_a_10_nm_film_percent": 14, "width_of_hyperbolic_range_eV": 0.0, "absorption_of_a_small_sphere_in_water_um2_per_um3": {"400 to 700 nm": 12, "700 to 1350 nm": 3.1}, "mean_interband_ε2_from_800_to_2500_nm": 34}, "structure": {"cell": {"a": 3.825, "c": 3.728}, "sites": [["Ni", "2e", 0, 0.5, 0.5], ["Ir", "1a", 0, 0, 0], ["Sb", "1c", 0.5, 0.5, 0]], "relaxed_in": "r²SCAN", "starting_structure": "a calculated one from the Alexandria database"}, "ground_state": {"method": "r²SCAN", "program": "dft", "energy_above_hull_meV_per_atom": 112, "magnetic_order": "none"}, "notes_on_the_results": {"notes": ["The free electrons' plasma energy is 3.72 eV (4.1 across c and 2.7 along c). The plasmon is given for light polarised across c, where the crystal conducts best. That polarisation's ε₁ first rises through zero at 0.58 eV, but with an ε₂ of 34 that is too damped to count as a plasmon. The lowest zero that is sharp, or has little loss, is the plasmon at 17.92 eV.", "Up to 8 eV, the mean ε₂ of the transitions between bands has a local peak of 40 at 1.1 eV. For light polarised across c, the ε₂ of the transitions between bands is already over 1 at 0.3 eV, the lowest energy that is looked at, so no onset is given. A clear window, in which it stays under 1 just above the plasmon, is looked for only where the plasmon lies under 5 eV.", "At 633 nm, by axis, ε is −3.2 + 33i across c and 11 + 36i along c. Depending on the polarisation, it reflects 63% across c and 59% along c, a contrast of 3 points by the unrounded values.", "The absorption of a small sphere of it in water has no strong, clear peak between 0.5 and 5 eV, but rises to 57 μm² per μm³ by 5 eV. The sphere's plasmon needs ε₁ near −3.5 and a small ε₂.", "From 6.04 eV to 6.94 eV, ε₁ is negative for one polarisation and positive for another, and that is the widest of several such stretches. But to count as hyperbolic it has to be larger in size than ε₂ in both, and no such range is 0.05 eV wide. Within that stretch it comes nearest at 6.62 eV, where ε is −1.2 + 8.2i across c and 1.0 + 7.2i along c."]}, "run_times": {"this_property": ["r²SCAN single point with independent-particle optics (4 atoms, 1,024 k-points, 69 bands, k·p interpolation between the k-points): 41 s on 4 vCPUs (AMD EPYC)."]}}